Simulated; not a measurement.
{"formula": "K3Sc(BO3)2", "space_group": "P-3m1", "property": "refractive index and optical absorption", "method": {"name": "r²SCAN by independent particles, moved to HSE06's gap, without excitons, local fields, phonons or spin–orbit coupling", "program": "dft", "known_error": "In our tests on 54 crystals with direct gaps over 1.2 eV, it missed the refractive index measured below the gap by 3% on average, while Abbe numbers were about a quarter too high, and absorption near the edge was often only half the measured."}, "notes": ["The remaining notes are on the crystal's structure and ground state.", "The gap in r²SCAN is typically 20 to 30% too narrow, by our tests."], "values": {"refractive_index_at_long_wavelengths": 1.65, "electronic_permittivity": 2.72, "refractive_index_at_589_nm": 1.67, "refractive_index_at_589_nm_by_polarisation": {"across c": 1.69, "along c": 1.63}, "birefringence_at_long_wavelengths": 0.049, "birefringence_at_589_nm": 0.052, "abbe_number": 49, "onset_of_direct_absorption_at_1_per_μm_eV": 5.79, "onset_above_band_gap_eV": 1.28, "onset_of_direct_absorption_at_10_per_μm_eV": 6.21, "direct_absorption_at_589_nm_per_μm": 0, "efficiency_of_an_ideal_solar_cell_0.5_μm_thick_by_direct_absorption_percent": 0.0}, "structure": {"cell": {"a": 5.372, "c": 6.667}, "sites": [["K", "1a", 0, 0, 0], ["K", "2d", "1/3", "2/3", 0.2574], ["Sc", "1b", 0, 0, 0.5], ["B", "2d", "1/3", "2/3", 0.6889], ["O", "6i", 0.1846, 0.8154, 0.6891]], "relaxed_in": "r²SCAN", "starting_structure": "a calculated one from the Alexandria database"}, "ground_state": {"method": "r²SCAN", "program": "dft", "energy_above_hull_meV_per_atom": 0, "magnetic_order": "none"}, "notes_on_the_results": {"notes": ["Every transition is moved up by 1.13 eV, which makes the least direct gap 4.51 eV, as in HSE06. That is also its band gap.", "The transition across r²SCAN's least direct gap, at Γ, is forbidden or nearly so: its Kane energy 2|p|²/m is under 0.01 eV. The first transition at that point whose mean Kane energy is 1 eV or more lies 1.68 eV higher.", "Direct absorption that is under 1 per μm, but can still matter in a thick piece, begins at the least direct gap of 4.51 eV.", "Some polarisation reaches 1 per μm at 5.69 eV, and at 6.06 eV all of them do, a spread of 0.37 eV. By axis, it is first reached at 5.69 eV across c and 6.06 eV along c.", "Up to 12 eV, the mean ε₂, smoothed by 0.1 eV, has peaks of 2.5 at 7.4 eV and 3.1 at 10.4 eV.", "The onsets share the error of HSE06's gap. In our tests on crystals other than halides to which it gave 4 to 6 eV, HSE06 missed 14 measured band gaps by 0.4 eV on average, nearly always too narrow, and 28 edges of absorption by as much, either way."]}, "run_times": {"this_property": ["HSE06 single point with band energies (12 atoms, 36 k-points, bands at 1 k-point): 12 s on 16 vCPUs (Intel Xeon).", "r²SCAN single point with independent-particle optics (12 atoms, 135 k-points, 82 bands, k·p interpolation between the k-points): 22 s on 4 vCPUs (Intel Xeon).", "r²SCAN single point with independent-particle optics (12 atoms, 135 k-points, 1 k-point for the optics, 25 empty bands): 7 s on 4 vCPUs (Intel Xeon).", "Together these used 5.1 vCPU-minutes."]}}